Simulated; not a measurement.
{"formula": "CaPdAu2", "space_group": "R-3m", "property": "Bader charges", "method": {"name": "r²SCAN, with Bader's analysis of the density", "program": "our DFT code", "known_error": "In our tests on over 100 crystals, our DFT code's and VASP's mean charges of an element differed by 0.01 e in the median, and by about 0.3 e at most, in perchlorates, where our DFT code's match a calculation with all the electrons."}, "notes": ["Sites are numbered by element in the order of the structure's list, and are given only where an element's atoms differ by 0.05 e or more.", "A Bader charge is not an oxidation state: in a salt it's usually smaller, and in an alloy it also counts how the atoms share the space.", "Our own script averages the atoms' charges, and gives any maximum of the density on a bond between two like atoms of a non-metal or metalloid to those atoms.", "Electrons between the atoms, as in an electride, count as an atom's unless the density has a maximum there.", "The values leave out spin–orbit coupling."], "values": {"mean_charges_e": {"Ca": 1.45, "Pd": -0.35, "Au": -0.55}, "charges_of_unlike_sites_e": {"Ca1": 1.48, "Ca2": 1.43, "Pd1": -0.48, "Pd2": -0.29}, "mean_basin_volumes_Å3": {"Ca": 14.2, "Pd": 19.9, "Au": 22.8}}, "structure": {"cell": {"a": 5.529, "c": 27.11}, "sites": [["Ca", "3a", 0, 0, 0], ["Ca", "6c", 0, 0, 0.1414], ["Pd", "3b", 0, 0, 0.5], ["Pd", "6c", 0, 0, 0.3331], ["Au", "18h", 0.1652, 0.8348, 0.2491]], "relaxed_in": "r²SCAN", "starting_structure": "a calculated one from the Alexandria database"}, "ground_state": {"method": "r²SCAN", "program": "our DFT code", "energy_above_hull_meV_per_atom": 27, "magnetic_order": "none"}, "run_times": {"this_property": ["Our DFT code, r²SCAN single point with Bader charges (12 atoms, 392 k-points): 30 s on 4 vCPUs (AMD EPYC)."]}}